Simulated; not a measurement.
{"material": "amorphous Sb₁₇Se₈₃", "family": "infrared chalcogenide glasses", "design": {"base": "Se", "second": "Sb", "second_percent": 17, "third": null, "third_percent": 0, "fourth": null, "fourth_percent": 0}, "nominal_atomic_percent": {"Sb": 17.0, "Se": 83.0}, "method": "One cell of this glass. A learned potential (a NEP) made a melt of about 100 atoms at 1400 K. The DFT code then cooled it on r²SCAN+rVV10's own forces, from 1200 to 300 K at 14 K/ps under 0.3 GPa, at Γ, with large-core PAW datasets, a cutoff of 300 eV, a smearing of 0.15 eV, steps of 10 fs and a loose convergence of the electrons. It then relaxed the atoms and the volume at 0 K, with its usual datasets. One cell's values scatter about the glass's. The load was chosen to bring six trial glasses near their measured densities when a learned potential cooled them. So fast a quench leaves more disorder than a real glass has, and the composition may really crystallise or unmix. The DFT code calculated the cells in r²SCAN+rVV10 at Γ, without spin. A cell counts as relaxed if no force is over 0.15 eV/Å. A learned potential proposes how the ions follow a strain or a field, and directions in which it slides are pinned. That can leave one cell's modulus a fifth too high. The moduli are Voigt's averages, an upper bound. Neighbours are counted within 0.4 Å of the sum of their covalent radii but not across four-membered rings, and their means are over the atoms. The mean bond length averages each kind of bond's median. The formation energy is from the elements' crystals, in the same build and at the same cutoff but on their own k-meshes, with no correction. The electrons' responses are plain r²SCAN's. ε∞ and the Born charges are by perturbation theory, on a shifted 2×2×2 mesh. The spectrum is the DFT code's, of independent electrons on a 2×2×2 mesh, with the empty bands raised by HSE06's shift. Tauc's line is fitted where α is 100,000 to 400,000 per cm. The index is at 1550 nm, from that spectrum alone. The index leaves out the defects' absorption, below the Tauc gap or under 0.25 eV in r²SCAN. From that cut up to the foot of the range of Tauc's fit, or to 0.2 eV above the cut if that is higher, ε₂ is capped by a curve of Tauc's form, (1 − cut/E)², which is scaled to meet the spectrum there, so that ε₂ falls to zero with no step. That shape is a choice. The cut, and the share of ε₂ that the cap keeps, are the whole glass's. A nearly gapless cell's index can be a fifth from the others'. In plain r²SCAN this cell's gap is 1.21 eV at Γ, but 1.15 eV on the spectrum's mesh, so a gap at Γ overstates its band gap.", "check_against_measurements": "None of these values has been checked against measurements.", "atoms_in_the_cell": {"Sb": 16, "Se": 81}, "density_g_per_cm3": 4.509, "youngs_modulus_gpa": null, "mean_coordination": 2.165, "mean_bond_length_angstrom": 2.479, "formation_energy_ev_per_atom": -0.009, "static_dielectric_constant": 10.448, "refractive_index": 2.786, "tauc_gap_ev": 1.473, "bulk_modulus_gpa": null, "shear_modulus_gpa": null, "electronic_dielectric_constant": 7.724, "hse06_gap_between_levels_at_gamma_ev": 1.676, "failures": [], "structure_relaxed_by_dft": {"cubic_cell_side_angstrom": 14.539, "positions_angstrom": {"Sb": [[5.152, 0.969, 8.752], [2.766, 10.377, 10.082], [12.774, 9.846, 11.241], [5.002, 7.231, 3.45], [3.562, 0.62, 12.145], [4.886, 3.129, 5.356], [12.212, 6.159, 10.406], [10.333, 6.219, 1.952], [0.8, 1.24, 4.066], [10.232, 2.944, 11.3], [12.715, 4.339, 4.648], [7.199, 6.644, 6.057], [13.661, 8.371, 2.248], [2.314, 4.51, 1.119], [7.209, 13.497, 11.868], [11.396, 0.339, 3.771]], "Se": [[14.023, 6.1, 0.94], [10.197, 4.748, 5.224], [13.067, 10.532, 13.776], [14.534, 5.122, 9.753], [12.947, 14.347, 1.728], [6.487, 8.86, 4.847], [3.004, 8.097, 0.767], [5.059, 11.433, 3.099], [8.331, 13.113, 2.23], [3.788, 4.61, 11.925], [3.658, 13.762, 9.933], [7.079, 1.981, 2.507], [2.005, 5.42, 13.194], [5.611, 11.513, 7.229], [11.13, 11.982, 9.785], [1.449, 8.161, 9.819], [3.506, 12.618, 4.38], [10.138, 11.995, 6.442], [3.817, 9.652, 12.316], [6.87, 5.429, 3.753], [9.918, 9.957, 0.592], [0.143, 8.061, 11.777], [3.412, 11.41, 6.419], [12.373, 8.026, 8.524], [8.982, 0.078, 13.413], [6.078, 8.034, 10.376], [6.886, 4.522, 10.542], [7.175, 4.729, 12.861], [12.924, 1.73, 9.183], [0.63, 11.632, 13.452], [0.096, 0.262, 9.696], [1.725, 3.792, 4.38], [2.943, 2.768, 10.732], [8.322, 2.328, 7.341], [3.016, 1.028, 2.576], [10.478, 8.535, 11.931], [12.195, 3.068, 13.075], [9.127, 2.647, 5.172], [14.242, 11.092, 5.686], [0.843, 11.889, 11.142], [3.373, 5.301, 7.598], [1.274, 14.453, 6.305], [12.428, 3.662, 2.109], [10.803, 13.114, 13.332], [8.65, 10.049, 12.147], [9.55, 9.661, 6.416], [14.405, 2.787, 12.304], [7.381, 9.956, 10.166], [11.866, 13.61, 11.299], [1.115, 8.221, 3.956], [2.177, 9.626, 2.382], [7.1, 12.236, 4.023], [4.65, 7.123, 6.696], [4.916, 4.579, 0.99], [13.767, 13.203, 6.565], [9.531, 4.773, 13.03], [6.077, 1.003, 4.429], [10.693, 4.468, 9.214], [10.121, 11.569, 2.272], [13.108, 11.207, 3.64], [9.235, 12.743, 8.438], [0.243, 0.498, 12.114], [14.124, 3.495, 8.136], [1.472, 5.278, 6.22], [10.106, 8.89, 8.532], [7.78, 6.49, 9.651], [6.521, 3.838, 7.364], [11.739, 7.422, 3.796], [3.969, 11.699, 13.474], [8.644, 8.173, 1.435], [5.637, 2.336, 0.737], [1.852, 1.955, 0.719], [12.648, 1.864, 5.476], [3.395, 1.745, 6.996], [6.126, 1.293, 12.076], [11.982, 6.851, 14.516], [5.367, 8.196, 1.023], [6.339, 13.741, 7.162], [14.5, 12.734, 2.443], [6.2, 12.235, 13.933], [10.546, 2.226, 2.215]]}}, "notes_on_the_results": {"why_null": "Values of youngs_modulus_gpa, bulk_modulus_gpa and shear_modulus_gpa that aren't known to be sound are left out."}, "run_times": ["melt and quench on a learned NEP in LAMMPS, and an anneal on PET-MAD-S 1.6, of which only 4 hot melts are used here, 6 runs (97 to 104 atoms): 671 to 757 s each on 4 vCPUs (Intel Xeon).", "r²SCAN+rVV10 dynamics in the DFT code, for one of a quench's four stages, 16 runs (97 to 104 atoms): 3,116 to 11,450 s each on 16 vCPUs (Intel Xeon).", "r²SCAN+rVV10 relaxation, 4 runs (97 to 104 atoms): 178 to 486 s each on 8 vCPUs (AMD EPYC, Intel Xeon).", "r²SCAN+rVV10 elastic constants in the DFT code, with the ions' moves proposed by the learned potential PET-MAD-S 1.6, 4 runs (97 to 104 atoms): 193 to 706 s each on 16 vCPUs (Intel Xeon).", "r²SCAN optical spectrum and HSE06 levels in the DFT code, 4 runs (97 to 104 atoms): 183 to 299 s each on 16 vCPUs (Intel Xeon).", "r²SCAN response to a field in the DFT code, 4 runs (97 to 104 atoms): 494 to 2,886 s each on 16 vCPUs (AMD EPYC, Intel Xeon).", "r²SCAN+rVV10 force constants in the DFT code, along moves proposed by the learned potential PET-MAD-S 1.6, 4 runs (97 to 104 atoms): 146 to 297 s each on 16 vCPUs (AMD EPYC, Intel Xeon)."]}